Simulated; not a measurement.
{"formula": "AlN", "space_group": "P6_3mc", "property": "the optical frequencies, with the atoms that move in each", "method": {"name": "lattice dynamics at Γ, starting from the crystal as relaxed in PBE", "program": "our DFT code", "run_in": "PBE", "as_run": ["Our DFT code calculated the vibrations at Γ by perturbation theory in PBE, for the relaxed crystal."], "in_general": "The harmonic frequencies at the zone centre of the primitive cell are calculated in the ground state's own method and magnetic order, for a metal or an insulator. They leave out the longitudinal shift, anharmonicity and the rest of the zone, so they can't show that a crystal is stable. Against 15 or more crystals' measurements, r²SCAN's and HSE06's highest frequency was typically 2 or 3% off, more if soft. Our DFT code gives the force constants, or VASP the forces on displaced atoms, from which our own scripts take them. The scripts impose the crystal's symmetry and the acoustic sum rule, and find the modes."}, "notes": ["Our DFT code calculated the vibrations at Γ by perturbation theory in PBE, for the relaxed crystal."], "structure": {"cell": {"a": 3.13, "c": 5.018}, "sites": [["Al", "2b", "1/3", "2/3", 0], ["N", "2b", "1/3", "2/3", 0.3815]], "relaxed_in": "PBE", "starting_structure": "a measured one from the Crystallography Open Database"}, "values": {"lowest_optical_vibration_at_Γ_in_cm⁻¹": 237, "highest_vibration_at_Γ_without_the_longitudinal_shift_in_cm⁻¹": 705}, "notes_on_the_results": {"notes": ["Optical vibrations at Γ in cm⁻¹, each with the element that has the largest share of its kinetic energy: 237 (×2, 71% Al), 536 (100% Al), 594 (66% N), 635 (×2, 71% N), 648 (×2, 66% N), 705 (100% N). In a polar crystal these are the transverse frequencies.", "Each element's frequency in cm⁻¹, if one of its atoms moved in every primitive cell, all in step, with the other atoms held, as a root mean square over sites and directions: Al 410 and N 561. That leaves out the forces between an atom and its own copies, the nearest 3.1 Å away, so an atom that moved alone could be far faster. The root mean square of all the frequencies at Γ, with the three acoustic ones as zero, is 491 cm⁻¹."]}, "run_times": {"this_calculation": ["Our DFT code, PBE DFPT Γ-point phonons with their ground state (4 atoms, 320 k-points): 15 s on 4 vCPUs (Intel Xeon)."]}}